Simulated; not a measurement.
{"formula": "Ta4GeP", "space_group": "P4/mcc", "property": "plasma frequency and Fermi velocity", "method": {"name": "r²SCAN", "program": "The DFT code and BoltzTraP2 26.3.1", "known_error": "In our tests on 28 metals, its plasma frequencies missed the measured ones by 13% in the median and were mostly too high, most of all in the magnets Fe and FeSn, at 1.7 and 2.6 times the measured."}, "notes": ["BoltzTraP2 interpolated the bands from 273 irreducible k-points. The sums over the Fermi surface are at 300 K, without spin–orbit coupling. The plasma frequency is Drude's, unscreened. All electrons are taken to have one mean free path λ, which isn't calculated. Correlations that make electrons heavier are left out."], "structure": {"cell": {"a": 6.101, "c": 5.18}, "sites": [["Ta", "8m", 0.1732, 0.3462, 0], ["Ge", "2a", 0, 0, 0.25], ["P", "2c", 0.5, 0.5, 0.25]], "relaxed_in": "r²SCAN", "starting_structure": "a calculated one from the Alexandria database"}, "values": {"plasma_frequency_eV": 3.2, "rms_fermi_velocity_1e5_m_per_s": 3.34, "resistivity_times_mean_free_path_1e-16_ohm_m2": 20.4, "lowest_plasma_frequency_eV": 3.06, "highest_plasma_frequency_eV": 3.46, "resistivity_times_mean_free_path_along_best_axis_1e-16_ohm_m2": 18.6, "resistivity_times_mean_free_path_along_worst_axis_1e-16_ohm_m2": 21.4}, "ground_state": {"method": "r²SCAN", "program": "dft", "energy_above_hull_meV_per_atom": 87, "magnetic_order": "none"}, "notes_on_the_results": {"notes": ["The plasma frequency is 3.06 eV in the ab plane and 3.46 along c, with a root mean square of 3.20. On their own k-mesh, these sums have 0.56 states per eV and atom at the Fermi level.", "The resistivity times λ is 21.4 × 10⁻¹⁶ Ω m² in the ab plane and 18.6 along c, with a harmonic mean of 20.4."]}, "run_times": {"this_property": ["r²SCAN single point with band energies (12 atoms, 250 k-points, bands at 54 k-points): 9 s on 4 vCPUs (AMD EPYC).", "r²SCAN single point with band energies, 4 runs (12 atoms, 250 k-points): from 15 s (bands at 115 k-points) to 38 s (bands at 320 k-points) on 16 vCPUs (Intel Xeon), summing to 95 s.", "BoltzTraP2, band interpolation and Boltzmann transport, 3 runs (12 atoms, 8 bands): from 4 s (54 irreducible k-points) to 5 s (273 irreducible k-points) on 4 vCPUs (AMD EPYC), summing to 13 s.", "Together these used 27 vCPU-minutes."]}}